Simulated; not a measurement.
{"formula": "C11H10Cl4N2Pd", "space_group": "P-1", "property": "Bader charges", "method": {"name": "r²SCAN+rVV10, with Bader's analysis of the density", "program": "our DFT code", "known_error": "In our tests on over 100 crystals, our DFT code's and VASP's mean charges of an element differed by 0.01 e in the median, and by about 0.3 e at most, in perchlorates, where our DFT code's match a calculation with all the electrons."}, "notes": ["Sites are numbered by element in the order of the structure's list, and are given only where an element's atoms differ by 0.05 e or more.", "A Bader charge is not an oxidation state: in a salt it's usually smaller, and in an alloy it also counts how the atoms share the space.", "Our own script averages the atoms' charges, and gives any maximum of the density on a bond between two like atoms of a non-metal or metalloid to those atoms.", "The remaining notes are on the crystal's structure and ground state.", "In a crystal of molecules, the gap in r²SCAN+rVV10 was typically 35 to 45% narrower than by G₀W₀ in our tests."], "values": {"mean_charges_e": {"N": -1.25, "H": 0.12, "Pd": 0.77, "C": 0.2, "Cl": -0.41}, "charges_of_unlike_sites_e": {"H1": 0.11, "H2": 0.15, "H3": 0.1, "H4": 0.1, "H5": 0.11, "H6": 0.09, "H7": 0.13, "H8": 0.15, "H9": 0.12, "H10": 0.16, "C1": 0.49, "C2": 0.51, "C3": 0.01, "C4": 0.49, "C5": 0.01, "C6": 0.0, "C7": -0.01, "C8": 0.0, "C9": 0.5, "C10": 0.0, "C11": 0.19, "Cl1": -0.57, "Cl2": -0.25, "Cl3": -0.57, "Cl4": -0.27}, "mean_basin_volumes_Å3": {"N": 12.1, "H": 5.9, "Pd": 17.8, "C": 10.2, "Cl": 30.1}}, "structure": {"cell": {"a": 8.671, "b": 9.041, "c": 9.848, "alpha": 72.27, "beta": 65.35, "gamma": 81.01}, "sites": [["N", "2i", 0.0188, 0.1419, 0.2176], ["N", "2i", 0.2107, 0.9796, 0.3609], ["H", "2i", 0.0296, 0.6683, 0.3768], ["H", "2i", 0.0528, 0.6422, 0.8903], ["H", "2i", 0.128, 0.2036, 0.7286], ["H", "2i", 0.2282, 0.5325, 0.4992], ["H", "2i", 0.2643, 0.7436, 0.9458], ["H", "2i", 0.3036, 0.032, 0.8619], ["H", "2i", 0.3952, 0.9802, 0.4404], ["H", "2i", 0.3999, 0.43, 0.9759], ["H", "2i", 0.4171, 0.6921, 0.5318], ["H", "2i", 0.4265, 0.5606, 0.2109], ["Pd", "2i", 0.1797, 0.212, 0.2845], ["C", "2i", 0.0008, 0.9856, 0.2626], ["C", "2i", 0.0738, 0.7652, 0.8566], ["C", "2i", 0.1144, 0.0791, 0.7658], ["C", "2i", 0.1089, 0.8953, 0.3409], ["C", "2i", 0.1116, 0.7342, 0.3926], ["C", "2i", 0.1914, 0.8236, 0.8867], ["C", "2i", 0.2124, 0.9827, 0.8402], ["C", "2i", 0.2231, 0.6583, 0.4613], ["C", "2i", 0.3178, 0.9063, 0.428], ["C", "2i", 0.3282, 0.7457, 0.4787], ["C", "2i", 0.4587, 0.3817, 0.8766], ["Cl", "2i", 0.1278, 0.4745, 0.1937], ["Cl", "2i", 0.3072, 0.4039, 0.7933], ["Cl", "2i", 0.3625, 0.2702, 0.3747], ["Cl", "2i", 0.4892, 0.8174, 0.0547]], "relaxed_in": "r²SCAN+rVV10", "starting_structure": "a measured one from the Crystallography Open Database"}, "ground_state": {"method": "r²SCAN+rVV10", "program": "our DFT code", "energy_above_hull_meV_per_atom": 242, "magnetic_order": "none"}, "notes_on_the_results": {"notes": ["The remaining notes are on the crystal's structure and ground state.", "Its volume ends 7% smaller than in the measured structure from which it began. The calculation leaves out thermal and zero-point expansion."]}, "run_times": {"this_property": ["Our DFT code, r²SCAN+rVV10 single point with Bader charges (56 atoms, 64 k-points): 35 s on 16 vCPUs (AMD EPYC)."]}}